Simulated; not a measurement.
{"formula": "Cs3Pb2PaS6", "space_group": "C2/m", "property": "orbital make-up of the electronic states", "method": {"name": "r²SCAN+rVV10, with Löwdin's projections of the states", "program": "our DFT code", "known_error": "In our tests on 61 crystals, our DFT code and VASP agreed within 0.05 eV on a centre and 1 point on a share nine times in ten, but another choice of orbitals often changes a share by 10 to 60% of itself, and typically moves a centre by 0.1 eV, or by 0.3 for an early metal's d and 0.7 for a metal's p."}, "notes": ["Our DFT code projects the states on free atoms' orbitals, made orthogonal by Löwdin's method, and our own script averages over energy, so counts and shares are approximate.", "A shell's centre is the mean energy of the middle 80% of its filled states, over all its element's atoms, and its marks are the means around their 10% and 90% points. Its count includes its share of the bonds, so a formally empty shell has one too.", "Energies are from the valence-band top, and states are counted down to −12 eV, or −17 for Cs 5p, Pb 6s, Pb 6p, Pa 6d and S 3p. A shell may have gaps between its marks, so its centre is a mean and needn't be a level. Weight in a distant band can pull a mark far out, and the centre too.", "In reality the 5f states of Pa are much changed by spin–orbit coupling and by correlation, which are left out, so their figures are only a rough guide.", "The shares of the highest filled and the lowest empty state are means over any states that are degenerate with them. Those within 0.3 eV can differ, since a flatter band nearby can outweigh that state.", "The rest of the states lies in shells that aren't named, such as most elements' outer s, or in no orbital, as between the atoms. Most metals' empty p shells aren't projected on, so their neighbours' counts and shares take in part of that weight.", "The empty d shell of Cs isn't projected on, so the other atoms' shares take in part of that weight.", "The d shell of Pa is wide enough to take in part of the neighbours' states, so its weight in the filled states can be too high.", "These states are calculated without spin–orbit coupling, which would split Cs 5p and Pb 6p.", "The remaining notes are on the crystal's structure and ground state.", "Few compounds of Pa have been made, so a missing competing phase is likelier than usual.", "Without spin–orbit coupling, the gap in r²SCAN+rVV10 of a compound of Pb, Bi or Po can be far wider than the real one, as it is in PbTe and Bi₂Te₃.", "With spin–orbit coupling a gap in r²SCAN+rVV10 is usually too narrow, so it needn't be nearer the real one than the gap without."], "structure": {"cell": {"a": 7.384, "b": 12.72, "c": 8.26, "beta": 106.97}, "sites": [["Cs", "2a", 0, 0, 0], ["Cs", "4g", 0, 0.3211, 0], ["Pb", "4h", 0, 0.1654, 0.5], ["Pa", "2d", 0, 0.5, 0.5], ["S", "4i", 0.2649, 0, 0.6933], ["S", "8j", 0.2125, 0.3491, 0.6867]], "relaxed_in": "r²SCAN+rVV10", "starting_structure": "a calculated one from the Alexandria database"}, "values": {"filled_shells": {"Cs 5p": {"electrons_per_atom": 6.0, "centre_eV": -8.26, "lower_mark_eV": -8.7, "upper_mark_eV": -7.9}, "Pb 6s": {"electrons_per_atom": 1.9, "centre_eV": -6.35, "lower_mark_eV": -8.8, "upper_mark_eV": -0.6}, "Pb 6p": {"electrons_per_atom": 1.5, "centre_eV": null, "lower_mark_eV": null, "upper_mark_eV": -1.5}, "Pa 6d": {"electrons_per_atom": 2.7, "centre_eV": null, "lower_mark_eV": null, "upper_mark_eV": -0.9}, "Pa 5f": {"electrons_per_atom": 1.6, "centre_eV": -1.12, "lower_mark_eV": -3.4, "upper_mark_eV": -0.3}, "S 3p": {"electrons_per_atom": 4.7, "centre_eV": -1.66, "lower_mark_eV": -3.3, "upper_mark_eV": -0.7}}, "shares_within_0.3_eV_of_the_valence_band_top_percent": {"S 3p": 66, "Pb 6s": 17, "Pa 5f": 12, "Pa 6d": 3, "Pb 6p": 1, "the rest": 2}, "shares_within_0.3_eV_of_the_conduction_band_bottom_percent": {"Pa 5f": 91, "Pb 6p": 5, "S 3p": 2, "the rest": 3}, "shares_of_the_highest_filled_state_percent": {"S 3p": 68, "Pb 6s": 17, "Pa 5f": 14, "the rest": 2}, "shares_of_the_lowest_empty_state_percent": {"Pa 5f": 87, "Pb 6p": 7, "S 3p": 1, "the rest": 5}}, "ground_state": {"method": "r²SCAN+rVV10", "program": "our DFT code", "energy_above_hull_meV_per_atom": 0, "magnetic_order": "none"}, "notes_on_the_results": {"notes": ["Part of Pb 6p lies far down, among the s bands, which pull its lower mark down to −11.5 eV, and can pull its centre too, which comes out at −3.49 eV, so neither is given as a value.", "Part of Pa 6d lies far down, among the s bands, which pull its lower mark down to −11.7 eV, and can pull its centre too, which comes out at −4.15 eV, so neither is given as a value.", "The highest energy at which Cs 5p holds most of the states is −7.89 eV, and the next band begins 0.50 eV above that."]}, "run_times": {"this_property": ["Our DFT code, r²SCAN+rVV10 single point with density of states (12 atoms, 4×4×4 k-mesh, 567-point k-mesh for the density of states): 1.7 min on 16 vCPUs (Intel Xeon)."]}}